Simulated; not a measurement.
{"formula": "Ba3Y2O6", "space_group": "I4/mmm", "property": "band gap under pressure", "method": {"name": "r²SCAN, from cells of slightly less and more volume with the shape and atoms relaxed, at 0 K", "program": "dft", "known_error": "In our tests of r²SCAN on nine mostly stiff crystals without moments, the gap's dE/d ln V was on average 1.0 eV from the measured one and its dE/dP 7 meV per GPa, though a soft crystal's error per GPa can be many times that."}, "notes": ["The remaining notes are on the crystal's structure and ground state.", "The gap in r²SCAN is typically 20 to 30% too narrow, by our tests."], "caution": "The crystal's structure or ground state is in some doubt; see the notes after the results.", "values": {"gap_slope_with_pressure_meV_per_GPa": 33.3, "gap_slope_with_log_volume_eV": -3.03, "least_direct_gap_slope_with_log_volume_eV": -3.03, "hydrostatic_bulk_modulus_GPa": 90.8}, "structure": {"cell": {"a": 4.374, "c": 21.475}, "sites": [["Ba", "2a", 0, 0, 0], ["Ba", "4e", 0, 0, 0.1828], ["Y", "4e", 0, 0, 0.3987], ["O", "4e", 0, 0, 0.3001], ["O", "8g", 0, 0.5, 0.0826]], "relaxed_in": "r²SCAN", "starting_structure": "a calculated one from the Materials Project"}, "ground_state": {"method": "r²SCAN", "program": "dft", "energy_above_hull_meV_per_atom": 48, "band_gap_eV": 3.0, "magnetic_order": "none"}, "notes_on_the_results": {"notes": ["With 2% less and more volume (steps of 0.02 in ln V), and the shape and atoms relaxed, the pressure changes by +1.90 and −1.74 GPa, which is a bulk modulus of 90.8 GPa. Each 1% of volume changes a by 0.30% and c by 0.40%.", "The r²SCAN gap changes by +61 meV when squeezed and by −60 meV when stretched, so dE/d ln V is −3.03 eV and dE/dP is 33.3 meV per GPa.", "The gap stays direct, so the least direct gap has nearly the same slope.", "The remaining notes are on the crystal's structure and ground state.", "Learned potentials relaxed some other structures of this formula and put them higher, and DFT didn't calculate them, so one may still be lower."]}, "run_times": {"this_property": ["r²SCAN relaxation in a fixed cell, 5 runs (11 atoms, 243 k-points): from 5 s (2 steps) to 10 s (5 steps) on 16 vCPUs (AMD EPYC), summing to 36 s.", "r²SCAN single point with band energies, 3 runs (11 atoms, bands at 27 k-points): from 7 s (75 k-points) to 10 s (64 k-points) on 4 vCPUs (AMD EPYC), summing to 27 s.", "Together these used 11 vCPU-minutes."]}}